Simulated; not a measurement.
{"fragment": "Mo(PF3)6", "formula": "MoP6F18", "covered_by": "I*, 6 in the cell, or 3.6 a nm²", "face": "tetragonal MoSi₂(112)", "about": "Part of a network of reactions for the thermal atomic layer deposition of MoSi2 on itself. The slab was cut from the crystal at rev-vdW-DF2's lattice (a = 3.215, c = 7.867 Å), and is 8.3 Å thick, with its lowest 57% of atoms held and Si outermost. In rev-vdW-DF2 it had the lowest surface energy of 19 endings of 9 low-index faces that aren't polar, each in its smallest cell, at chemical potentials midway between those of the film's equilibria with its two neighbouring solids. In rev-vdW-DF2's tests of this slab with Cl, CO and an adatom, a finer k-mesh than the energies' moved an energy of adsorption by up to 0.02 eV (1.8%), a wider cell (where the site was the same) by 0.03 eV (2.3%), and more held layers by 0.09 eV (7.4%), where the percentages are of those energies' mean size. Its outer atoms shift off their symmetric places, in patterns that lie within 0.02 eV a cell of one another. The film is taken to be this form of the crystal, though it may grow in another, or be amorphous.", "method": "Plane-wave PAW DFT in our DFT code. rev-vdW-DF2 made the structures and vibrations, from starts that learned potentials proposed, and r²SCAN+rVV10, optB88-vdW and RPBE are single points on those structures. optB88-vdW is close kin to rev-vdW-DF2, so their agreement shows little. RPBE has no dispersion, so it binds large fragments too weakly, to the slab and to each other. A star marks what is adsorbed. Energies are electronic, with no zero-point energy unless they say so. PET-MAD ran with D3 dispersion. The slab is Mo32Si80, with its lowest 64 atoms held, in a cell of 1.65 nm² by 30 Å, with a dipole correction. Its k-mesh is 2×2 shifted for structures and 2×2 shifted for energies, which are extrapolated from a Gaussian smearing of 0.2 eV. Each energy had a search for lower electronic states. rev-vdW-DF2's also tested for a magnet, and the other methods have spin only where it found one. In a bond or a structure the slab's atoms are marked (s) and the layer's (l), and z is from the slab's highest atom under the layer alone. Atoms count as bonded within 1.22 times the sum of their covalent radii plus 0.1 Å, and hollows of different stacking aren't told apart. Wavenumbers are with the slab held still, so by the reduced mass the stretch of a bond to one of its atoms is too low, by up to about half where that atom is much the lighter. The layer is held still too, so the stretch of a heavy atom's bond to one of its light atoms can be several times too low. The layer's copies are spectators, and whatever the equation names is added to them. Every structure has that same count, which stay whole on the slab but are arranged anew, and its energy is taken against the layer alone, as its own search arranged it, which needn't be the lowest way. What is added can squeeze the spectators into the rest of a small cell, which can cost more than on a wide face at this coverage. Only a metal atom that is added, bare or in a complex, may bond to spectators, and not if one of its ligands is their like. Any other bond to one counts as another species, and so as another step. Whether such a layer would form, or last at a process's temperature, isn't tested here.", "the_layer_alone_in_rev-vdW-DF2": {"copies_by_their_bonds": {"I to 1 Si": 6}}, "known_errors": ["Against 9 binding energies of H, O and small molecules on Ru, Rh and Ir, derived from measurements, the mean absolute error was 0.33 eV (29% of the mean size) in rev-vdW-DF2, 0.49 (43%) in r²SCAN+rVV10, 0.33 (29%) in optB88-vdW and 0.29 (25%) in RPBE. In rev-vdW-DF2, all of them were too strong. RPBE's error is mostly that of NH₃ and two alkanes, which it binds too weakly or not at all. In rev-vdW-DF2, 7 differences between them of over 0.2 eV (0.61 on average) were 25% off, and 100% had the right sign. So rev-vdW-DF2 missed our pass mark (0.2 eV and 25%, with differences under 50% off and 85% right in sign). Trends between faces are barely tested. No measured case had a halogen, a precursor or a large ligand, or was on Mo or a compound.", "In all 26 whole reactions that were checked against tabulated enthalpies (of metal halides, carbonyls and RuO₄), all four methods put the way from the gaseous precursor to the film too far uphill, by a mean 1.6 to 1.9 eV a molecule (47% to 57% of the mean size). Their spread doesn't show this error, and how it's shared among the steps is unknown.", "That check is of clean faces. Among spectators only two values were checked, water's binding among O on Ru and CO's barrier to burning among O on Rh (with 0.44 of a layer, against the measured 0.5), and the mean absolute error was 0.18 eV (20% of the mean size) in rev-vdW-DF2, 0.33 (37%) in r²SCAN+rVV10, 0.18 (21%) in optB88-vdW and 0.27 (30%) in RPBE. These are too few for a pass.", "A lower arrangement may exist. A fragment that is no step's reactant has seldom had such a start.", "Of 161 random states and tops on covered faces, a search twice as long from another seed found one lower by over 0.1 eV for 29 (18%), by 1.12 eV at most, and only a higher one for 25. It found one for 1 of the 2 that had none.", "In 14 random cases with no spin in the narrower cells, VASP's r²SCAN+rVV10 gave the saddles' heights over their two ends within 0.008 eV of this program's on average (1.0% of their mean size), and 0.04 eV at worst."], "search": "The learned potential PET-MAD relaxed 56 starts, and then 32 changes to the lowest. The starts brought the free molecule down onto the layer or into a hole in it, or took its poses from the clean face, so a lower form may lie behind a barrier. Another learned potential relaxed the lowest again. DFT relaxed 4 of the proposed structures.", "reaction": "Mo(PF3)6(g) → Mo(PF3)6*", "its_energy_eV": {"covered": {"rev-vdW-DF2": -0.62, "r²SCAN+rVV10": -0.74, "optB88-vdW": -0.92, "RPBE": 0.36, "range": "1.28 eV, 194% of their mean size (0.30 eV without RPBE)", "signs": "differ, but only by RPBE's"}, "clean": {"rev-vdW-DF2": -0.51, "r²SCAN+rVV10": -0.64, "optB88-vdW": -0.73, "RPBE": 0.34}}, "rise_from_the_clean_face_eV": {"rev-vdW-DF2": -0.1, "r²SCAN+rVV10": -0.1, "optB88-vdW": -0.18, "RPBE": 0.02, "range": "0.20 eV, of values near zero (0.08 eV without RPBE)", "signs": "too near zero to tell"}, "in_rev-vdW-DF2": {"bonded": "it lies clear of the slab", "bonded_on_the_clean_face": "no bond to the slab", "bonds_to_the_slab_Å": "none, and the nearest contact is 3.39 Å", "own_bonds_Å": {"Mo1–P3": 2.37, "F2–P3": 1.57, "P3–F4": 1.58, "P3–F5": 1.58, "Mo1–P7": 2.37, "F6–P7": 1.57, "P7–F8": 1.58, "P7–F9": 1.58, "Mo1–P11": 2.37, "F10–P11": 1.58, "P11–F12": 1.58, "P11–F13": 1.58, "Mo1–P15": 2.36, "F14–P15": 1.58, "P15–F16": 1.57, "P15–F17": 1.58, "Mo1–P19": 2.36, "F18–P19": 1.57, "P19–F20": 1.58, "P19–F21": 1.58, "Mo1–P23": 2.37, "F22–P23": 1.58, "P23–F24": 1.58, "P23–F25": 1.58}, "bader_charge_e": -0.11, "bader_charges_e": {"Mo1": 0.62, "F2": -0.79, "P3": 2.27, "F4": -0.79, "F5": -0.79, "F6": -0.8, "P7": 2.26, "F8": -0.79, "F9": -0.81, "F10": -0.81, "P11": 2.25, "F12": -0.81, "F13": -0.8, "F14": -0.79, "P15": 2.26, "F16": -0.79, "F17": -0.79, "F18": -0.8, "P19": 2.26, "F20": -0.79, "F21": -0.79, "F22": -0.79, "P23": 2.26, "F24": -0.8, "F25": -0.79}, "work_function_eV": {"the_layer_alone": 5.31, "with_it": 5.25}, "wavenumbers_cm-1": "7 11 15 19 20 22 24 27 30 35 45 47 53 56 60 72 73 74 77 82 83 166 168 171 193 194 197 198 198 199 201 202 203 211 213 214 316 317 318 340 343 345 355 357 358 359 362 364 405 405 406 465 469 474 479 480 506 781 790 793 802 804 806 812 814 819 824 824 836 838 842 849 854 865 912", "to_the_nearest_spectators_Å": ["F21–I(l) 3.52", "F25–I(l) 3.54", "F24–I(l) 3.56"], "structure_Å": "Mo1 0.00 0.00 5.79; F2 1.78 -1.36 8.42; P3 1.53 -1.46 6.87; F4 1.31 -3.02 6.77; F5 3.03 -1.42 6.40; F6 -2.88 1.08 4.22; P7 -1.40 1.48 4.59; F8 -1.71 2.91 5.18; F9 -0.94 1.94 3.14; F10 -0.37 -1.23 2.63; P11 0.72 -0.84 3.70; F12 1.62 0.06 2.77; F13 1.58 -2.17 3.61; F14 -0.50 2.35 8.26; P15 -0.88 0.88 7.80; F16 -0.64 0.16 9.18; F17 -2.45 1.04 7.91; F18 2.96 1.57 4.96; P19 1.70 1.64 5.90; F20 2.47 1.78 7.27; F21 1.36 3.17 5.70; F22 -1.75 -2.42 7.39; P23 -1.64 -1.70 5.99; F24 -1.57 -2.99 5.10; F25 -3.17 -1.38 5.80; I(l) 2.22 4.28 2.48; I(l) -4.16 -2.13 2.49; I(l) -0.89 -5.34 2.50"}, "run_times": ["a search for a fragment's layers with the learned potential PET-MAD (132 atoms): 2,333 s on 16 vCPUs (AMD EPYC).", "anneals by molecular dynamics, and relaxations with a learned potential, and not DFT (118 atoms): 35 s on one shared H100.", "relaxations with a learned potential, and not DFT, 2 runs (118 to 143 atoms): 1 to 4 s each on one shared H100.", "rev-vdW-DF2 relaxation of a slab in our DFT code, 8 runs (118 to 143 atoms): 95 to 1,264 s each on 16 vCPUs (AMD EPYC, Intel Xeon).", "rev-vdW-DF2 single point on a slab in our DFT code, with a search for lower electronic states, 4 runs (118 to 143 atoms): 38 to 413 s each on 16 vCPUs (AMD EPYC, Intel Xeon).", "a search for a fragment's poses with the learned potential PET-MAD (137 atoms): 2,255 s on 16 vCPUs (AMD EPYC).", "a search for a fragment's poses among spectators with the learned potential PET-MAD (143 atoms): 1,046 s on 16 vCPUs (Intel Xeon).", "r²SCAN+rVV10 single point on a slab in our DFT code, with a search for lower electronic states, 2 runs (118 to 143 atoms): 125 to 159 s each on 16 vCPUs (AMD EPYC).", "optB88-vdW single point on a slab in our DFT code, with a search for lower electronic states, 2 runs (118 to 143 atoms): 57 to 67 s each on 16 vCPUs (Intel Xeon).", "RPBE single point on a slab in our DFT code, with a search for lower electronic states, 2 runs (118 to 143 atoms): 32 to 49 s each on 16 vCPUs (AMD EPYC).", "rev-vdW-DF2 force constants of an adsorbate by finite differences in our DFT code, 5 runs (143 atoms): 668 to 1,177 s each on 16 vCPUs (AMD EPYC, Intel Xeon)."]}